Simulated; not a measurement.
{"formula": "UO2(IO3)2", "space_group": "P2_1/c", "property": "effective masses", "method": {"name": "r²SCAN without spin–orbit coupling or phonons, as the bare bands' conductivity masses, averaged over each edge's carriers at 300 K", "program": "The DFT code and BoltzTraP2 26.3.1"}, "notes": ["A carrier's mass is the harmonic mean over directions.", "The distance to the next band is the least at one k-point, among the states within 0.1 eV of the edge.", "Values are capped at 50 mₑ. A heavier mass is only rough, and the interpolation's noise can make it far too light.", "In reality an actinide's 5f bands are much changed by spin–orbit coupling and by correlation, which are left out, so the figures for any edge that is made of them are only a rough guide.", "Coordinates of k are in the reciprocal axes of the conventional cell.", "The remaining notes are on the crystal's structure and ground state.", "Where empty 5f levels set the gap, that in r²SCAN can be far narrower than a hybrid functional's, and we haven't tested it against measurement.", "With spin–orbit coupling a gap in r²SCAN is usually too narrow, so it needn't be nearer the real one than the gap without."], "caution": "Some of these results are doubtful; see the notes after them.", "values": {"electron_mass_mₑ": 18, "electron_masses_by_direction_mₑ": {"along a": 6.8, "along b": 50, "normal to the ab plane": "over 50"}, "electron_density_of_states_mass_mₑ": 26, "effective_density_of_conduction_states_at_300_K_per_cm3": 3.4e+21, "conduction_bottom_at": "zone-boundary point k = (0, 0.5, 0.5)", "distance_to_the_next_conduction_band_eV": 0.0, "hole_mass_mₑ": 6.3, "hole_masses_by_direction_mₑ": {"along b": 4.3, "at 7° from c": 6.2, "at 7° from the normal to the bc plane": 12}, "hole_density_of_states_mass_mₑ": 7.8, "effective_density_of_valence_states_at_300_K_per_cm3": 5.5e+20, "valence_top_at": "Γ", "distance_to_the_next_valence_band_eV": 0.0}, "structure": {"cell": {"a": 4.247, "b": 16.581, "c": 5.731, "beta": 117.58}, "sites": [["U", "2a", 0, 0, 0], ["I", "4e", 0.4011, 0.162, 0.7202], ["O", "4e", 0.1635, 0.6306, 0.7439], ["O", "4e", 0.1816, 0.0554, 0.3013], ["O", "4e", 0.4214, 0.0642, 0.8883], ["O", "4e", 0.4443, 0.7261, 0.4964]], "relaxed_in": "r²SCAN", "starting_structure": "a measured one from the Crystallography Open Database"}, "ground_state": {"method": "r²SCAN", "program": "dft", "energy_above_hull_meV_per_atom": 0, "magnetic_order": "none"}, "notes_on_the_results": {"notes": ["The conduction band comes within 0.02 eV of its bottom at Γ too.", "Electrons, whose edge lies at the zone-boundary point k = (0, 0.5, 0.5): 6.79 mₑ along a, 49.7 along b and 310 normal to the ab plane, with a harmonic mean of 17.6. Their band comes within 0.02 eV of that edge at Γ, where the gap counts as direct. Their density-of-states mass, with all bands and valleys, is 26.4 mₑ. Two bands meet at the edge.", "HSE06 puts the conduction bottom at zone-boundary point k = (0.5, 0.5, −0.5), so the electrons' masses may differ from these.", "With spin–orbit coupling the valence top is at a point near k = (0.04, 0, 0.32), so the holes' masses may differ from these."], "on_the_method": {"known_error": "We have no test on bands as narrow as its electrons' and holes', whose masses depend strongly on the functional, and whose real carriers often hop as small polarons."}}, "run_times": {"this_property": ["r²SCAN single point with band energies, 6 runs (22 atoms, 24 k-points): from 14 s (bands at 32 k-points) to 51 s (bands at 320 k-points) on 16 vCPUs (AMD EPYC), summing to 3.7 min.", "r²SCAN single point with band energies (22 atoms, 24 k-points, bands at 2 k-points): 23 s on 4 vCPUs (AMD EPYC).", "BoltzTraP2, band interpolation and Boltzmann transport (22 atoms, 15 bands, 603 irreducible k-points): 33 s on 4 vCPUs (AMD EPYC).", "Together these used 63 vCPU-minutes."]}}